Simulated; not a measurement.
{"formula": "CaV(CO3)2", "space_group": "R-3", "property": "electric field gradients and quadrupole couplings", "method": {"name": "r²SCAN+U (U = 1 eV on V)", "program": "dft", "known_error": "In our tests on 74 crystals, none a known magnet or with a U, 83 quadrupole couplings lay typically 10% from the measured ones, but small ones can be far off, and in four salts with nearly degenerate d orbitals Fe's Mössbauer splittings were mostly 1.6 to 3 times too large."}, "notes": ["The gradients are for atoms at rest. Vzz is the tensor's principal value of largest size. A coupling is the size of eQVzz/h, for the isotope's tabulated quadrupole moment Q (Stone, IAEA, INDC(NDS)-0833, 2021).", "The gradients are those of the magnetic state, whose order, uneven filling of the orbitals or slight distortion can give a site a gradient or an asymmetry that the structure's symmetry forbids. Where it makes a site's atoms differ, the largest is given. An NQR line leaves out the hyperfine field of that order, which would split it.", "The remaining notes are on the crystal's structure and ground state.", "In our tests on oxides, the gap in r²SCAN with a U missed measured ones by 0.5 eV on average, and was about as often too wide as too narrow.", "r²SCAN+U can choose the wrong magnetic order, or give one to a crystal that really has none."], "caution": "Some of these results are doubtful; see the notes after them.", "values": {"sites": {"Ca": {"Vzz_1e21_V_per_m2": -1.61, "asymmetry": 0.0, "isotope": "43Ca", "quadrupole_coupling_size_MHz": 1.58, "highest_NQR_line_MHz": 0.34}, "V": {"Vzz_1e21_V_per_m2": -0.03, "asymmetry": 0.0, "Vzz_axis": "along c", "isotope": "51V", "quadrupole_coupling_size_MHz": 0.037, "highest_NQR_line_MHz": 0.008}, "C": {"Vzz_1e21_V_per_m2": 2.97, "asymmetry": 0.0}, "O": {"Vzz_1e21_V_per_m2": 12.3, "asymmetry": 0.9, "isotope": "17O", "quadrupole_coupling_size_MHz": 7.63, "highest_NQR_line_MHz": 2.05}}}, "structure": {"cell": {"a": 4.872, "c": 16.019}, "sites": [["Ca", "3a", 0, 0, 0], ["V", "3b", 0, 0, 0.5], ["C", "6c", 0, 0, 0.2438], ["O", "18f", 0.0224, 0.2744, 0.2447]], "relaxed_in": "r²SCAN+U (U = 1 eV on V)", "starting_structure": "a calculated one from the Open Quantum Materials Database"}, "ground_state": {"method": "r²SCAN+U", "program": "dft", "energy_above_hull_meV_per_atom": 15, "magnetic_order": "ferromagnetic", "kind_of_order_is_decided_in_this_method": false}, "notes_on_the_results": {"notes": ["By Löwdin's projections, V's d orbitals hold 3.52 electrons, and dxy + dx²−y² − (dxz + dyz)/2 − dz² is +0.03, with z along the axis of Vzz. These counts move charge from anions to cations, so they compare only between sites with like neighbours, and to about 0.03 electron. A positive imbalance makes Vzz more positive, but uneven p orbitals, which aren't counted, often outweigh it.", "Where the asymmetry is near 1, Vzz's sign and axis say little.", "The remaining notes are on the crystal's structure and ground state.", "The magnetic order is undecided, since the lowest states are too close to rank with confidence.", "The gap depends on the order: in r²SCAN+U and on the same k-points, another state, with opposed spins and no net moment, has a gap that is 0.08 eV wider."]}, "run_times": {"this_property": ["r²SCAN+U single point with electric field gradients (10 atoms, 8×8×8 k-mesh, spin-polarised): 13 s on 16 vCPUs (AMD EPYC).", "r²SCAN+U single point (10 atoms, 8×8×8 k-mesh, spin-polarised): 16 s on 16 vCPUs (AMD EPYC).", "Together these used 7.7 vCPU-minutes."]}}